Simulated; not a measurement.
{"property": "XPS core-level shifts at a defect", "host": "litharge-type SnO", "formula": "SnO", "space_group": "P4/nmm", "defect": "In on a site of Sn", "symbol": "In_Sn(-1)", "charge": -1, "series": ["Core-level shifts of the host's atoms around a guest on a site of Sn in litharge-type SnO"], "method": "Every value is calculated by DFT, and not measured, in the plane-wave PAW program VASP 6.6.1. The cell has 120 sites, on a lattice from r²SCAN in our DFT code, with one mean-value k-point, a cutoff of 410 eV and the PAW files In_d, O and Sn_d. The start is the lowest state of this charge in an earlier search of many sites, shapes and spins, in r²SCAN and HSE06. Its relaxation is in the meta-GGA r²SCAN, as a closed shell. That state's bonds, charges and core levels are used to choose at most three atoms, within 5.5 Å of the defect. On that structure, r²SCAN, the screened hybrid HSE06 and the GGA PBEsol give each one's binding energy as the difference of two total energies (ΔSCF), without and with a whole core hole. Its electron leaves the cell, the valence electrons relax, and the atoms and the other core electrons are held. The hole has no spin, and there is no spin–orbit coupling. Such an energy holds a constant of the PAW file, so only its shift is given, from a reference in the same supercell. Our own code aligns each cell with the perfect one by its far atoms' core levels, and takes out the potential of a charged defect's images, as Kumagai and Oba's point charges (Phys. Rev. B 89, 195205) in the crystal's calculated static permittivity. Bader charges are from critic2, with the smooth valence density summed in the whole density's basins, so they can differ from all-electron ones. The warm-ups start from neutral atoms' density, which in a charged cell draws a harmless warning from VASP's mixer (BRMIX).", "definitions": "A positive shift is to a higher binding energy. It's that between two peaks of one sample, with one Fermi level, in the limit of few defects. A defect that moves the Fermi level also moves all the peaks together, which isn't counted. A charged defect's own potential is counted, with no screening by free carriers or by a nearby defect of the other sign. The initial-state part is from the Kohn–Sham core level in the ground state, and the screening part is the rest, which is negative where the electrons screen the hole better than at the reference. The final state is the one that an SCF with a closed shell reached, and there are no satellites, widths or intensities. Few atoms lie beside a dilute defect, so a shift doesn't show that its peak could be seen. A small v is a vacancy.", "lab_check": "This method missed its lab check, whose mark was a mean miss of 25%. On 36 shifts of a host's atom with one or two known bonds changed, r²SCAN's mean miss was 0.63 eV, or 56% of the measured shifts' mean size (59% in HSE06 and 52% in PBEsol). Of the 34 that were measured at 0.3 eV or more, it gave 33 the right sign and 1 almost no shift, but it gave the smaller shift of Si–H in silicon the wrong sign. All are lines of O, C, Si, Ge or As, so no metal's line was checked, and none was measured at a lone defect in a bulk crystal. They are of the same bond at a surface, at an interface or in a film, where its strain, screening and charge differ. Our shift was too large in 13 of the 14 where our defect was charged (mostly O–H), and too small in 15 of the 22 where it was neutral. On 6 shifts between two forms of a guest, mostly in heavily doped or implanted samples, r²SCAN's mean miss was 2.55 eV (89%), with every sign right. Most of that miss is from two shifts in SiO₂ between forms of opposite charge, which it made about 2.5 times too large.", "known_error": "In our tests in r²SCAN, a cell about twice as large moved 35 shifts at 16 charged defects by a mean 0.02 eV (1.5% of their mean size) and at most 0.08, and 12 shifts at 6 neutral ones by a mean 0.04 eV (6%) and at most 0.15, at a deep defect in silicon. A cutoff of 600 eV with harder PAW files for the light elements moved 20 shifts by a mean 0.01 eV (0.7%). Like atoms' core levels in the perfect cells differ by up to 0.04 eV, and mostly by under 0.01, so a shift of under 0.1 eV means little. Searching 61 defects again, with three times the random moves, found a lower state at 7 of their 183 stable charges (4%).", "notes": ["In's own line isn't given, as this defect is the reference for In's other forms in this crystal."], "lines": [{"line": "O 1s", "atom": "O3", "which": "the O whose bonds the defect changes most, or one of several such, which is on or near a site of its own, 2.4 Å from the nearest part of the defect", "neighbours_in_r²SCAN": "3 Sn at 2.17 to 2.19 Å and 1 In at 2.39 Å", "Bader_charge_in_r²SCAN_e": -1.31, "against": "the line of O in the perfect crystal", "shift_eV": {"r²SCAN": -0.39, "HSE06": -0.39, "PBEsol": -0.37}, "agreement_between_methods": "The three methods agree on the sign. They span 0.02 eV, or 5% of their mean size.", "parts_in_r²SCAN_eV": {"initial_state": -0.4, "screening": 0.01}, "alignment_and_images_included_in_r²SCAN_eV": -0.17, "reference_sites_in_r²SCAN": [{"neighbours": "4 Sn at 2.23 Å", "Bader_charge_e": -1.32}]}, {"line": "Sn 3d", "atom": "Sn10", "which": "of the Sn at and around the defect, the one with the largest initial-state shift, which is on or near a site of its own, 3.6 Å from the nearest part of the defect", "neighbours_in_r²SCAN": "4 O at 2.18 to 2.26 Å", "Bader_charge_in_r²SCAN_e": 1.31, "against": "the line of Sn in the perfect crystal", "shift_eV": {"r²SCAN": -0.26, "HSE06": -0.26, "PBEsol": -0.25}, "agreement_between_methods": "The three methods agree on the sign. They span 0.01 eV, or 4% of their mean size.", "parts_in_r²SCAN_eV": {"initial_state": -0.25, "screening": -0.01}, "alignment_and_images_included_in_r²SCAN_eV": -0.17, "reference_sites_in_r²SCAN": [{"neighbours": "4 O at 2.23 Å", "Bader_charge_e": 1.32}]}], "structure_in_r²SCAN": {"shape": "One In lies on a 4-fold site of Sn, with 4 O at 2.39 to 2.40 Å.", "largest_force_eV_per_Å": 0.03, "triplet_above_the_closed_shell_at_this_structure_and_k_point_eV": 0.75, "nearest_and_most_shifted_atoms": {"columns": "atom, x, y and z (Å from the defect's middle), Bader charge (e), and initial-state shift (eV; O 1s and Sn 3d) from its own site in the perfect crystal, or for one of the defect's own atoms from its reference", "rows": ["In1 0.000 0.000 0.000 +0.81 –", "O2 -0.008 -1.955 1.370 -1.31 -0.40", "O3 0.007 1.956 1.372 -1.31 -0.40", "O4 -1.976 0.010 1.358 -1.31 -0.39", "O5 1.975 -0.008 1.363 -1.31 -0.39", "Sn6 -1.907 -1.890 -2.435 +1.29 -0.15", "Sn7 1.896 -1.899 -2.437 +1.29 -0.15", "Sn8 1.902 1.899 -2.435 +1.29 -0.15", "Sn9 -1.902 1.904 -2.437 +1.29 -0.15", "Sn10 -1.894 -1.874 2.469 +1.31 -0.25", "Sn11 1.884 -1.887 2.469 +1.31 -0.24", "Sn12 -1.886 1.887 2.467 +1.31 -0.24", "Sn13 1.894 1.876 2.470 +1.31 -0.25", "Sn14 0.009 3.774 0.181 +1.31 -0.23", "Sn15 -0.011 -3.774 0.181 +1.31 -0.23", "Sn16 3.796 -0.008 0.184 +1.31 -0.23"]}, "primitive_cell_Å": ["3.8079 0.0000 0.0000", "0.0000 3.8079 0.0000", "0.0000 0.0000 4.9387"], "supercell_matrix": [[-1, -2, 2], [2, 1, 2], [-2, 3, 0]], "nearest_image_Å": 13}, "run_times": ["r²SCAN relaxation in VASP, with core levels and a triplet's single point (120 atoms): 767 s on 16 vCPUs (AMD EPYC).", "r²SCAN relaxation of the perfect cell in VASP, with core levels (120 atoms): 358 s on 16 vCPUs (Intel Xeon).", "r²SCAN single point in VASP, and its Bader charges in critic2, 2 runs (120 atoms): 233 to 309 s each on 16 vCPUs (AMD EPYC).", "r²SCAN single points without a core hole and with each, in VASP, from a semilocal warm-up, 3 runs (120 atoms): 776 to 1,772 s each on 16 vCPUs (AMD EPYC, Intel Xeon).", "HSE06 single point without a core hole, in VASP, from a semilocal warm-up, 2 runs (120 atoms): 1,090 to 1,122 s each on 16 vCPUs (AMD EPYC).", "HSE06 single point with a core hole, in VASP, from a semilocal warm-up, 4 runs (120 atoms): 1,395 to 2,293 s each on 16 vCPUs (AMD EPYC, Intel Xeon).", "PBEsol single points without a core hole and with each, in VASP, from a semilocal warm-up, 3 runs (120 atoms): 269 to 555 s each on 16 vCPUs (AMD EPYC, Intel Xeon).", "PBEsol single point without a core hole, in VASP, from a semilocal warm-up (120 atoms): 191 s on 16 vCPUs (AMD EPYC)."]}